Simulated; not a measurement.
{"formula": "Zn3MoN4", "space_group": "Pmn2_1", "property": "Raman spectrum", "method": {"name": "harmonic modes at Γ, from force constants, Born charges and Raman tensors by perturbation theory in r²SCAN, with Placzek's formula for a powder's areas at 532 nm and 300 K, off resonance", "program": "The DFT code, with our own scripts for the modes, their symmetries and their areas", "known_error": "In our tests on 40 insulators, half of 110 measured Raman lines were met within 1.4%, and nine in ten within 7%; the line of largest area was the one that is measured strongest in 8 of 10 crystals (whose spectra we took from memory), and no efficiency was set against a measured one."}, "notes": ["Strongest means of largest area. Widths aren't calculated, and a narrow line may stand taller.", "Only a few kinds of bond are examined in naming a mode's motion, so it may also stretch others.", "Polar modes are given at their transverse frequencies, with only the Raman area that is scattered within about 15 cm⁻¹ of those. Their longitudinal and oblique waves scatter at other frequencies, and are left out of the lines, the total and the shares.", "The remaining notes are on the crystal's structure and ground state.", "The gap in r²SCAN is typically 20 to 30% too narrow, by our tests."], "caution": "Some of these results are doubtful; see the notes after them.", "structure": {"cell": {"a": 6.499, "b": 5.622, "c": 5.297}, "sites": [["Zn", "2a", 0, 0.1669, 0], ["Zn", "4b", 0.2486, 0.3323, 0.4989], ["Mo", "2a", 0, 0.8299, 0.5001], ["N", "2a", 0, 0.1429, 0.6163], ["N", "2a", 0, 0.8289, 0.1505], ["N", "4b", 0.2368, 0.6735, 0.6158]], "relaxed_in": "r²SCAN", "starting_structure": "a calculated one from the Materials Project"}, "values": {"lines_allowed_by_symmetry": 45, "strongest_line_cm-1": 848, "strongest_line_percent_of_area": 73, "strongest_line_efficiency_1e-9_per_cm_per_sr": 2700, "total_efficiency_1e-9_per_cm_per_sr": 3600, "lines": [{"frequency_cm-1": 108, "symmetry": "A2", "area_percent_of_strongest": "<1", "kinetic_energy_and_motion": "Zn 91%"}, {"frequency_cm-1": 114, "symmetry": "A1", "area_percent_of_strongest": "<1", "kinetic_energy_and_motion": "Zn 84%"}, {"frequency_cm-1": 114, "symmetry": "A2", "area_percent_of_strongest": 1, "kinetic_energy_and_motion": "Zn 64%, Mo 24%"}, {"frequency_cm-1": 134, "symmetry": "A2", "area_percent_of_strongest": "<1", "kinetic_energy_and_motion": "Zn 92%"}, {"frequency_cm-1": 136, "symmetry": "B2", "area_percent_of_strongest": 1, "kinetic_energy_and_motion": "Zn 94%"}, {"frequency_cm-1": 140, "symmetry": "B1", "area_percent_of_strongest": "<1", "kinetic_energy_and_motion": "Zn 93%"}, {"frequency_cm-1": 145, "symmetry": "A1", "area_percent_of_strongest": 1, "kinetic_energy_and_motion": "Zn 64%, Mo 28%"}, {"frequency_cm-1": 151, "symmetry": "B2", "area_percent_of_strongest": "<1", "kinetic_energy_and_motion": "Zn 48%, Mo 42%"}, {"frequency_cm-1": 155, "symmetry": "B1", "area_percent_of_strongest": "<1", "kinetic_energy_and_motion": "Zn 87%"}, {"frequency_cm-1": 172, "symmetry": "A1", "area_percent_of_strongest": "<1", "kinetic_energy_and_motion": "Zn 91%"}, {"frequency_cm-1": 173, "symmetry": "A2", "area_percent_of_strongest": "<1", "kinetic_energy_and_motion": "Zn 96%"}, {"frequency_cm-1": 173, "symmetry": "B2", "area_percent_of_strongest": "<1", "kinetic_energy_and_motion": "Zn 88%"}, {"frequency_cm-1": 174, "symmetry": "B1", "area_percent_of_strongest": "<1", "kinetic_energy_and_motion": "Zn 89%"}, {"frequency_cm-1": 187, "symmetry": "A1", "area_percent_of_strongest": "<1", "kinetic_energy_and_motion": "Zn 87%"}, {"frequency_cm-1": 205, "symmetry": "B2", "area_percent_of_strongest": "<1", "kinetic_energy_and_motion": "Zn 88%"}, {"frequency_cm-1": 220, "symmetry": "A1", "area_percent_of_strongest": "<1", "kinetic_energy_and_motion": "Zn 51%, Mo 39%"}, {"frequency_cm-1": 234, "symmetry": "B2", "area_percent_of_strongest": "<1", "kinetic_energy_and_motion": "Zn 56%, Mo 36%"}, {"frequency_cm-1": 235, "symmetry": "A2", "area_percent_of_strongest": "<1", "kinetic_energy_and_motion": "Mo 55%, Zn 33%"}, {"frequency_cm-1": 238, "symmetry": "B1", "area_percent_of_strongest": "<1", "kinetic_energy_and_motion": "Zn 57%, Mo 34%"}, {"frequency_cm-1": 247, "symmetry": "A1", "area_percent_of_strongest": "<1", "kinetic_energy_and_motion": "Zn 50%, Mo 40%"}, {"frequency_cm-1": 249, "symmetry": "B2", "area_percent_of_strongest": "<1", "kinetic_energy_and_motion": "Zn 56%, Mo 36%"}, {"frequency_cm-1": 410, "symmetry": "A2", "area_percent_of_strongest": "<1", "kinetic_energy_and_motion": "N 91%"}, {"frequency_cm-1": 417, "symmetry": "A1", "area_percent_of_strongest": 2, "kinetic_energy_and_motion": "N 93%"}, {"frequency_cm-1": 438, "symmetry": "A2", "area_percent_of_strongest": "<1", "kinetic_energy_and_motion": "N 93%"}, {"frequency_cm-1": 439, "symmetry": "B2", "area_percent_of_strongest": "<1", "kinetic_energy_and_motion": "N 95%"}, {"frequency_cm-1": 448, "symmetry": "B1", "area_percent_of_strongest": "<1", "kinetic_energy_and_motion": "N 89%"}, {"frequency_cm-1": 452, "symmetry": "A1", "area_percent_of_strongest": "<1", "kinetic_energy_and_motion": "N 87%"}, {"frequency_cm-1": 454, "symmetry": "B2", "area_percent_of_strongest": 2, "kinetic_energy_and_motion": "N 90%"}, {"frequency_cm-1": 455, "symmetry": "B1", "area_percent_of_strongest": "<1", "kinetic_energy_and_motion": "N 93%"}, {"frequency_cm-1": 482, "symmetry": "A2", "area_percent_of_strongest": 5, "kinetic_energy_and_motion": "N 95%"}, {"frequency_cm-1": 485, "symmetry": "B1", "area_percent_of_strongest": "<1", "kinetic_energy_and_motion": "N 100%"}, {"frequency_cm-1": 500, "symmetry": "A1", "area_percent_of_strongest": 1, "kinetic_energy_and_motion": "N 97%"}, {"frequency_cm-1": 507, "symmetry": "B2", "area_percent_of_strongest": 2, "kinetic_energy_and_motion": "N 95%"}, {"frequency_cm-1": 522, "symmetry": "A2", "area_percent_of_strongest": "<1", "kinetic_energy_and_motion": "N 96%"}, {"frequency_cm-1": 523, "symmetry": "A1", "area_percent_of_strongest": 2, "kinetic_energy_and_motion": "N 98%"}, {"frequency_cm-1": 525, "symmetry": "B1", "area_percent_of_strongest": 8, "kinetic_energy_and_motion": "N 96%"}, {"frequency_cm-1": 529, "symmetry": "B2", "area_percent_of_strongest": 2, "kinetic_energy_and_motion": "N 96%"}, {"frequency_cm-1": 665, "symmetry": "B1", "area_percent_of_strongest": "<1", "kinetic_energy_and_motion": "N 82%, Mo 18%; stretches Mo–N"}, {"frequency_cm-1": 690, "symmetry": "A1", "area_percent_of_strongest": "<1", "kinetic_energy_and_motion": "N 83%, Mo 17%; stretches Mo–N"}, {"frequency_cm-1": 702, "symmetry": "A1", "area_percent_of_strongest": "<1", "kinetic_energy_and_motion": "N 85%; stretches Mo–N"}, {"frequency_cm-1": 724, "symmetry": "A2", "area_percent_of_strongest": "<1", "kinetic_energy_and_motion": "N 84%, Mo 16%; stretches Mo–N"}, {"frequency_cm-1": 735, "symmetry": "B2", "area_percent_of_strongest": "<1", "kinetic_energy_and_motion": "N 85%; stretches Mo–N"}, {"frequency_cm-1": 745, "symmetry": "B2", "area_percent_of_strongest": "<1", "kinetic_energy_and_motion": "N 86%; stretches Mo–N"}, {"frequency_cm-1": 845, "symmetry": "B2", "area_percent_of_strongest": "<1", "kinetic_energy_and_motion": "N 100%; stretches Mo–N"}, {"frequency_cm-1": 848, "symmetry": "A1", "area_percent_of_strongest": 100, "kinetic_energy_and_motion": "N 100%; stretches Mo–N"}], "optical_modes_by_where_symmetry_allows_them": {"Raman": "10A2", "Raman and infrared": "13A1 + 9B1 + 13B2"}, "mean_electronic_permittivity": 7.04}, "ground_state": {"method": "r²SCAN", "program": "dft", "energy_above_hull_meV_per_atom": 0, "magnetic_order": "none"}, "notes_on_the_results": {"notes": ["In the vibration at 848 cm⁻¹, with the largest move of an atom taken as 0.1 Å, the first-order changes of length include +0.10 Å for Mo–N (1.85 to 1.88 Å long) and −0.04 to −0.03 Å for Zn–N (2.02 to 2.06 Å long).", "For the three strongest lines, the sites with at least 15% of the kinetic energy are: N3 (49%), N2 (26%) and N1 (25%) in the A1 line at 848 cm⁻¹; N3 (40%), N2 (30%) and N1 (26%) in the B1 line at 525 cm⁻¹; N3 (56%) and N2 (39%) in the A2 line at 482 cm⁻¹. An element's sites are numbered in the structure's order.", "With a least direct gap of only 2.72 eV in r²SCAN, the Raman strengths are rough, and in our test a gap of 1.2 eV gave ZnO the wrong strongest line. They grow fast as a gap narrows, so any error in the gap shows in them, and a laser of 2.33 eV that is near the real gap, or above it, gives other strengths, by resonance.", "A separate calculation of its harmonic spectrum, by frozen waves, found no imaginary mode at its own wavevectors."]}, "run_times": {"this_property": ["r²SCAN DFPT Γ-point phonons, permittivity and Born charges with their ground state (16 atoms, 96 k-points, further k-points of its own for the field's response): 3.5 min on 4 vCPUs (Intel Xeon 6975P-C).", "r²SCAN DFPT Raman tensors and χ⁽²⁾ with their ground state (16 atoms, 80 k-points, 210-point k-mesh for the density and further k-points of its own for the field's response): 3.0 min on 16 vCPUs (Intel Xeon).", "Together these used 61 vCPU-minutes."]}}